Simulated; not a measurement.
{"formula": "K2NaYCl6", "space_group": "P2_1/c", "property": "relaxed structure and formation energy", "method": {"name": "r²SCAN+rVV10", "program": "dft"}, "notes": ["A learned potential took the relaxation's first steps, and DFT finished it. No distortion of lower symmetry was looked for, except any that an order of spins or orbitals brings, so the crystal may be unstable against one.", "The hull is built from a list of measured and predicted phases of these elements, in the same method. Most of those were relaxed by a learned potential and then loosely by DFT, which in a few left the potential's cell as it was.", "In our tests the cohesive energies of 22 transition metals missed by 0.4 eV per atom on average, and a compound carries its elements' errors in proportion.", "A label such as Cl1 counts that element's sites, in the structure's order.", "The formation energy is relative to bcc K, bcc Na, hcp Y (ferromagnetic in r²SCAN+rVV10, unlike the real metal; the moments lower that metal by about 40 meV per Y atom) and Cl₂ molecules.", "The gap of a halide in r²SCAN+rVV10 is typically 25 to 35% too narrow, by our tests."], "caution": "Some of these results are doubtful; see the notes after them.", "values": {"formation_energy_eV_per_atom": -2.475, "energy_above_hull_meV_per_atom": 12, "cohesive_energy_eV_per_atom": 3.99, "band_gap_eV": 5.91, "gap_is_direct": true, "least_direct_gap_eV": 5.91, "density_g_per_cm3": 2.44, "volume_Å3_per_atom": 27.42, "magnetic_order": "none", "dimensions_of_bonding": 3, "is_polar": false, "nearest_neighbours_Å": {"Y–Cl": 2.62, "Na–Cl": 2.73, "K–Cl": 3.1}, "neighbours": {"K": "8 Cl at 3.10 to 3.60 Å [1 more Cl at 4.16 Å]", "Na": "6 Cl (2 at 2.73 and 4 at 2.77 Å) [NaCl₆ octahedron]", "Y": "6 Cl (2 at 2.62 and 4 at 2.64 Å) [YCl₆ octahedron]", "Cl1": "1 Y at 2.64 Å, 1 Na at 2.77 Å and 3 K (1 at 3.11, 1 at 3.33 and 1 at 3.54 Å)", "Cl2": "1 Y at 2.64 Å, 1 Na at 2.77 Å and 3 K (1 at 3.14, 1 at 3.33 and 1 at 3.60 Å)", "Cl3": "1 Y at 2.62 Å, 1 Na at 2.73 Å and 2 K at 3.10 and 3.13 Å"}, "lowest_mixture_of_other_formulas": [{"formula": "K2YCl5", "space_group": "Pnma", "share_of_atoms": 0.8, "formation_energy_eV_per_atom": -2.572, "structure_is_from": "the Materials Project"}, {"formula": "NaCl", "space_group": "Fm-3m", "share_of_atoms": 0.2, "formation_energy_eV_per_atom": -2.147, "structure_is_from": "the Materials Project"}], "energy_above_that_mixture_meV_per_atom": 12}, "structure": {"cell": {"a": 7.093, "b": 7.534, "c": 12.394, "beta": 124.11}, "sites": [["K", "4e", 0.2224, 0.0764, 0.7487], ["Na", "2a", 0, 0, 0], ["Y", "2d", 0.5, 0, 0.5], ["Cl", "4e", 0.147, 0.1896, 0.4497], ["Cl", "4e", 0.2637, 0.7049, 0.4479], ["Cl", "4e", 0.3572, 0.0272, 0.2542]], "relaxed_in": "r²SCAN+rVV10", "before_relaxation": {"source": "a calculated one from the Alexandria database", "space_group": "P2_1/c", "cell": {"a": 7.342, "b": 7.67, "c": 12.729, "beta": 124.51}, "sites": [["K", "4e", 0.2248, 0.0673, 0.7469], ["Na", "2a", 0, 0, 0], ["Y", "2d", 0.5, 0, 0.5], ["Cl", "4e", 0.16, 0.194, 0.4504], ["Cl", "4e", 0.2564, 0.714, 0.4456], ["Cl", "4e", 0.3594, 0.0305, 0.2576]]}}, "notes_on_the_results": {"notes": ["Through its 6 Cl, Na shares corners with 6 Y. Through its 6 Cl, Y shares corners with 6 Na. That count leaves out K.", "Learned potentials relaxed some other structures of this formula and put them higher, and DFT didn't calculate them, so one may still be lower. The nearest is in space group Fm-3m, and is estimated to lie about 50 meV per atom higher.", "The relaxed crystal is itself among the listed phases, one from Alexandria.", "No moments survive from a start with parallel spins.", "The band gap is direct, at the zone-boundary point k = (0.5, 0, 0). Here k is in the reciprocal axes of the conventional cell."], "on_the_method": {"known_error": "On compounds with a large volume per atom in our tests, it missed measured formation enthalpies by 0.06 eV per atom and volumes by 1.7% on average. Its competing phases and elements may have used any of our builds. Put on one zero, their energies agreed within 0.13 meV per atom in nine of ten, but about one magnetic run in fifty ended in another state."}}, "run_times": {"relaxation_and_ground_state": ["The learned potential PET-MAD, first guess at the structure, which DFT may not use (20 atoms): 13 s on 4 vCPUs (AMD EPYC).", "r²SCAN+rVV10 single point, 2 runs (20 atoms): 7 s (24 k-points, spin-polarised) and 7 s (72 k-points) on 16 vCPUs (AMD EPYC).", "r²SCAN+rVV10 relaxation (20 atoms, 24 k-points, 5 steps): 9 s on 16 vCPUs (AMD EPYC).", "r²SCAN+rVV10 single point with band energies, 2 runs (20 atoms, 24 k-points): 9 s (bands at 54 k-points) and 14 s (bands at 46 k-points) on 16 vCPUs.", "Together these used 13 vCPU-minutes."]}}